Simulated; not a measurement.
{"formula": "Ag2As2O7", "space_group": "C2/m", "property": "electronic permittivity and Born charges", "method": {"name": "HSE06 perturbation theory, with the ions held, on the structure from r²SCAN, in its magnetic order", "program": "dft", "known_error": "In our tests of HSE06 on 15 magnetic insulators, beside four in which it gave no value or didn't finish, the electronic permittivity was typically 6% from the measured one, and no crystal's mean error was much over 10%, except in two compounds of Eu, whose values were 20 and 51% too high, but no tested crystal had a moment on a 4d or 5d metal."}, "notes": ["The indices and the reflectance, at normal incidence, hold well below the gap and above the vibrations, and the polarisability is by Clausius and Mossotti's relation. A single permittivity is a mean over directions, and the single index and the reflectance follow from the mean electronic permittivity. The principal indices are listed lowest first, and the birefringence is their spread.", "Tensors have x along a and y in the plane of a and b, and a Born tensor is that of the atom at its site's listed position, with a row for each direction of the field. An element's sites are numbered in the structure's order.", "The remaining notes are on the crystal's structure and ground state.", "r²SCAN can choose the wrong magnetic order, or give one to a crystal that really has none."], "caution": "Some of these results are doubtful; see the notes after them.", "structure": {"cell": {"a": 7.48, "b": 8.988, "c": 4.812, "beta": 108.02}, "sites": [["Ag", "4g", 0, 0.3059, 0], ["As", "4i", 0.2061, 0, 0.4104], ["O", "2c", 0, 0, 0.5], ["O", "4i", 0.3799, 0, 0.7362], ["O", "8j", 0.2149, 0.1553, 0.2252]], "relaxed_in": "r²SCAN", "starting_structure": "a calculated one from the Alexandria database"}, "values": {"electronic_permittivity": 4.9, "refractive_index": 2.21, "principal_refractive_indices": [1.783, 2.242, 2.547], "birefringence": 0.764, "reflectance_below_the_gap": 0.143, "electronic_polarisability_Å3_per_formula_unit": 20.7, "electronic_permittivity_tensor": [[3.74, 0, 0.85], [0, 6.49, 0], [0.85, 0, 4.46]], "born_charges_e": [{"site": "Ag", "mean": 2.54, "tensor": [[2.08, 0, 0.38], [0, 3.44, 0], [0.58, 0, 2.11]]}, {"site": "As", "mean": 4.44, "tensor": [[3.87, 0, 0.7], [0, 4.7, 0], [-0.24, 0, 4.75]]}, {"site": "O1", "mean": -2.16, "tensor": [[-3.94, 0, 0.71], [0, -1.14, 0], [0.89, 0, -1.4]]}, {"site": "O2", "mean": -2.04, "tensor": [[-1.43, 0, -0.94], [0, -1.98, 0], [-0.82, 0, -2.7]]}, {"site": "O3", "mean": -1.93, "tensor": [[-1.27, 0.31, -0.25], [0.24, -2.8, 1.15], [0.02, 0.99, -1.73]]}]}, "ground_state": {"method": "r²SCAN", "program": "dft", "energy_above_hull_meV_per_atom": 51, "magnetic_order": "antiferromagnetic"}, "notes_on_the_results": {"notes": ["Where the gap without exact exchange is narrow or closed, as it is here, HSE06's electronic permittivity can be far off.", "The structure's stability wasn't tested in HSE06. In r²SCAN a vibration at Γ is imaginary, at 76i cm⁻¹.", "The remaining notes are on the crystal's structure and ground state.", "Without a U, the gap in r²SCAN of a compound with moments on an open d shell can be several times too narrow."]}, "run_times": {"this_property": ["HSE06 single point (22 atoms, 36 k-points, spin-polarised): 38 s on 16 vCPUs (AMD EPYC).", "HSE06 DFPT permittivity and Born charges with their ground state (22 atoms, 36 k-points, further k-points of its own for the field's response, spin-polarised): 7.9 min on 32 vCPUs (AMD EPYC).", "Together these used 4.4 vCPU-hours."]}}